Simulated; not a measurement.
{"film": "amorphous In–Zn oxide (In:Zn = 1:1)", "defect": "one H in an oxygen vacancy", "method": "Plane-wave PAW DFT in VASP 6.6.1, with the potentials In_d, Ga_d_GW, Zn, O and H, at 450 eV, in a periodic amorphous cell of about 72 metal atoms, made self-consistent at the one k-point (¼, ¼, ¼). Each run begins with a rough one in PBEsol, which in a charged cell gives a BRMIX warning, as it starts from neutral atoms. Every run is a single point at a structure that r²SCAN relaxed in our DFT code, in a cell that a learned potential had quenched. A defect's structure is a minimum from a search about one site. It needn't be the lowest there, nor its charge the stable one. The cell has one defect for about 100 O, and a uniform background cancels any charge. Its O are matched to the perfect film's by the least movement, which also names any vacant site, and a distance from the defect is from the nearest of that site and its H. r²SCAN and LAK are meta-GGAs, and HSE06 is a screened hybrid. A shift is a core electron's binding energy, as XPS sees it, less its element's mean in the perfect cell. An initial-state shift has no hole, and is that of the depth of r²SCAN's 1s level, for the metals too. A shift with the hole comes from the cost in total energy of taking an electron from one atom's O 1s, In 3d, Ga 2p or Zn 2p shell and out of the cell, while the valence electrons relax, without spin, and the atoms and the other core electrons are held. That cost less the 1s level's depth is set against its mean over eight O, or two atoms of that metal, drawn at random from the perfect cell, and the difference is added to the initial-state shift. A defect's cell is aligned with the perfect one on the levels of the half of the atoms that lie furthest from the defect. The atoms described are any hydroxyl's O, the nearest metal to any H on metal and, where electrons are trapped, the nearby metal or pair of metals whose spheres gain most s electrons in r²SCAN. Beside an H, those must also match the metals that hold the electrons in our DFT code. If that leaves no O or no metal, the most changed one is added, which is that within 4 Å whose 1s level the defect moves most, up or down. In, Ga and Zn count as bonded to O within 2.65, 2.35 and 2.5 Å, and to H within 2.45, 2.2 and 2.25, and H to O within 1.3. Sites with no such form, which can be most of them, give no value. Two sites that lead to one form count once, and a quantity is over those that have it in all its methods.", "film's_making": "The film is modelled by 7 cubic, periodic and stoichiometric cells of 162 atoms, with no surface and no hydrogen of their own. A learned potential cooled each from a melt, at 10 K/ps from 1,900 to 700 K, at no pressure. 5 more of this film's cells were dropped for beginning to crystallise. r²SCAN relaxed the cells to zero pressure, though a cube keeps a shear stress of about 1 GPa, and aged them: it put a vacancy (neutral, and +2) or a proton at each O, or a hydride beside each metal atom, relaxed, undid that and relaxed again, and kept any form that was over 0.04 eV lower with no O–O or metal–metal bond. A wider search can still find lower ones. A sputtered or ALD film isn't made so, and its structure may differ.", "known_errors": "An initial-state shift can have the wrong sign beside a defect: in our first 450 or so defects, r²SCAN's hole added 0.4 to 1.0 eV at a hydroxyl, and took 0.3 to 1.0 eV from a metal with trapped electrons, 0.2 ± 0.1 from a hydride's metal and 0.1 ± 0.2 from an O beside a vacancy. Beside a charged defect that was alone, with no free carriers, the shifts would be roughly 0.2 eV higher for each positive charge and lower for each negative one, which can be 100% of them, and that isn't added. The few drawn atoms leave the zero of the shifts with a hole unsure by about 0.04 eV, or 8% of a shift of 0.5 eV. In five defects' cells, a cutoff of 600 eV or four k-points moved r²SCAN's shifts by at most 0.01 eV, or 2% of their mean size. Between gases, such shifts were within about 5% of those of PySCF with all electrons, though each metal had only two or three gases. No larger cell was tried, and no second code has repeated a film.", "lab_check": "Against hydroxyls' measured O 1s shifts in eight crystalline hydroxides and oxyhydroxides, r²SCAN's were 14% (0.16 eV) off on average, mostly too small, which passes our bar of 25%. LAK's and HSE06's were 12% off. In amorphous InGaZnO₄, ZnGa₂O₄ and ZnAl₂O₄, seven separations of O 1s from a metal's line, less the same in that metal's own oxide, were 92% (0.23 eV) off in r²SCAN, which misses that bar, though the sources themselves scatter by 0.1 to 0.3 eV. The shifts of metal–metal bonds in GaSe and InSe had the right sign and were 33% too small, but are too few for a test. No shift at a vacancy or a hydride was checked.", "summary_of": "XPS shifts", "density_g/cm³": 6.32, "cells": 7, "the In 3d shift of a metal with a share of the trapped electrons at charge −1 (with two electrons trapped on metals), with the hole, in eV": {"values": 20, "how_many_of_those_are_of_a_form_that": {"is shallow in r²SCAN, and may ionise in a larger cell": 19, "is of a sort that in HSE06 is almost never as stable as charge +1, except in Ga-rich films with no In": 20, "relaxes to another structure in HSE06": 3, "lies over another that a wider search found at its site": 8}, "mean": {"r²SCAN": -0.43, "LAK": -0.46, "HSE06": -0.51}, "standard_deviation": {"r²SCAN": 0.26, "LAK": 0.28, "HSE06": 0.29}, "least": {"r²SCAN": -0.86, "LAK": -0.9, "HSE06": -0.95}, "most": {"r²SCAN": 0.03, "LAK": -0.01, "HSE06": -0.03}, "mean_by_the_atom's_neighbours,_or_for_a_hydroxyl's_H_by_its_O's": {"4 O (10 values)": {"r²SCAN": -0.43, "LAK": -0.45, "HSE06": -0.5}, "5 O (4 values)": {"r²SCAN": -0.48, "LAK": -0.54, "HSE06": -0.58}}}, "the In 3d shift of the nearest metal to an H on metal at charge +1, with the hole, in eV": {"values": 7, "how_many_of_those_are_of_a_form_that": {"leaves a lasting rearrangement of the film": 2, "lies over another that a wider search found at its site": 1}, "mean": {"r²SCAN": 0.13, "LAK": 0.13, "HSE06": 0.12}, "standard_deviation": {"r²SCAN": 0.28, "LAK": 0.28, "HSE06": 0.3}, "least": {"r²SCAN": -0.12, "LAK": -0.12, "HSE06": -0.16}, "most": {"r²SCAN": 0.64, "LAK": 0.65, "HSE06": 0.65}, "mean_by_the_atom's_neighbours,_or_for_a_hydroxyl's_H_by_its_O's": {"4 O and 1 H (4 values)": {"r²SCAN": 0.29, "LAK": 0.28, "HSE06": 0.3}, "5 O and 1 H (3 values)": {"r²SCAN": -0.08, "LAK": -0.08, "HSE06": -0.11}}}, "the In 3d shift of the nearest metal to an H on metal at charge −1 (with two electrons trapped on metals), with the hole, in eV": {"values": 5, "how_many_of_those_are_of_a_form_that": {"is shallow in r²SCAN, and may ionise in a larger cell": 5, "is of a sort that in HSE06 is almost never as stable as charge +1, except in Ga-rich films with no In": 5, "relaxes to another structure in HSE06": 1, "lies over another that a wider search found at its site": 2}, "mean": {"r²SCAN": 0.01, "LAK": 0.01, "HSE06": -0.01}, "standard_deviation": {"r²SCAN": 0.3, "LAK": 0.3, "HSE06": 0.32}, "least": {"r²SCAN": -0.28, "LAK": -0.29, "HSE06": -0.35}, "most": {"r²SCAN": 0.52, "LAK": 0.51, "HSE06": 0.53}}, "the O 1s shift of the most changed O within 4 Å at charge +1, with the hole, in eV": {"values": 21, "how_many_of_those_are_of_a_form_that": {"leaves a lasting rearrangement of the film": 5, "lies over another that a wider search found at its site": 1, "relaxes to another structure in HSE06": 1}, "mean": {"r²SCAN": 0.07, "LAK": 0.07, "HSE06": 0.08}, "standard_deviation": {"r²SCAN": 0.22, "LAK": 0.23, "HSE06": 0.23}, "least": {"r²SCAN": -0.44, "LAK": -0.46, "HSE06": -0.46}, "most": {"r²SCAN": 0.38, "LAK": 0.39, "HSE06": 0.39}, "mean_by_the_atom's_neighbours,_or_for_a_hydroxyl's_H_by_its_O's": {"In2Zn2 (7 values)": {"r²SCAN": 0.06, "LAK": 0.05, "HSE06": 0.06}, "In3Zn (7 values)": {"r²SCAN": 0.21, "LAK": 0.21, "HSE06": 0.23}, "InZn3 (3 values)": {"r²SCAN": 0.15, "LAK": 0.14, "HSE06": 0.14}}}, "the O 1s shift of the most changed O within 4 Å at charge −1 (with two electrons trapped on metals), with the hole, in eV": {"values": 18, "how_many_of_those_are_of_a_form_that": {"is shallow in r²SCAN, and may ionise in a larger cell": 17, "is of a sort that in HSE06 is almost never as stable as charge +1, except in Ga-rich films with no In": 18, "relaxes to another structure in HSE06": 2, "lies over another that a wider search found at its site": 8}, "mean": {"r²SCAN": -0.34, "LAK": -0.37, "HSE06": -0.37}, "standard_deviation": {"r²SCAN": 0.43, "LAK": 0.44, "HSE06": 0.45}, "least": {"r²SCAN": -1.43, "LAK": -1.5, "HSE06": -1.53}, "most": {"r²SCAN": 0.31, "LAK": 0.27, "HSE06": 0.32}, "mean_by_the_atom's_neighbours,_or_for_a_hydroxyl's_H_by_its_O's": {"In2Zn2 (8 values)": {"r²SCAN": -0.33, "LAK": -0.35, "HSE06": -0.36}, "In3Zn (3 values)": {"r²SCAN": -0.07, "LAK": -0.1, "HSE06": -0.1}, "InZn3 (4 values)": {"r²SCAN": -0.51, "LAK": -0.55, "HSE06": -0.56}}}, "the Zn 2p shift of a metal with a share of the trapped electrons at charge −1 (with two electrons trapped on metals), with the hole, in eV": {"values": 7, "how_many_of_those_are_of_a_form_that": {"is shallow in r²SCAN, and may ionise in a larger cell": 6, "is of a sort that in HSE06 is almost never as stable as charge +1, except in Ga-rich films with no In": 7, "lies over another that a wider search found at its site": 3}, "mean": {"r²SCAN": 0.1, "LAK": 0.02, "HSE06": 0.04}, "standard_deviation": {"r²SCAN": 0.33, "LAK": 0.34, "HSE06": 0.34}, "least": {"r²SCAN": -0.3, "LAK": -0.4, "HSE06": -0.39}, "most": {"r²SCAN": 0.55, "LAK": 0.48, "HSE06": 0.48}}, "the Zn 2p shift of the nearest metal to an H on metal at charge +1, with the hole, in eV": {"values": 14, "how_many_of_those_are_of_a_form_that": {"leaves a lasting rearrangement of the film": 3, "relaxes to another structure in HSE06": 1}, "mean": {"r²SCAN": 0.36, "LAK": 0.33, "HSE06": 0.36}, "standard_deviation": {"r²SCAN": 0.22, "LAK": 0.22, "HSE06": 0.23}, "least": {"r²SCAN": 0.1, "LAK": 0.06, "HSE06": 0.12}, "most": {"r²SCAN": 1.01, "LAK": 0.99, "HSE06": 1.05}}, "the Zn 2p shift of the nearest metal to an H on metal at charge −1 (with two electrons trapped on metals), with the hole, in eV": {"values": 12, "how_many_of_those_are_of_a_form_that": {"is shallow in r²SCAN, and may ionise in a larger cell": 11, "lies over another that a wider search found at its site": 5, "is of a sort that in HSE06 is almost never as stable as charge +1, except in Ga-rich films with no In": 12, "relaxes to another structure in HSE06": 1}, "mean": {"r²SCAN": 0.17, "LAK": 0.14, "HSE06": 0.13}, "standard_deviation": {"r²SCAN": 0.29, "LAK": 0.3, "HSE06": 0.29}, "least": {"r²SCAN": -0.4, "LAK": -0.44, "HSE06": -0.45}, "most": {"r²SCAN": 0.62, "LAK": 0.61, "HSE06": 0.58}}, "the change from the perfect film in the mean initial-state shift of the O within 4 Å of the defect at charge +1, in eV": {"values": 21, "how_many_of_those_are_of_a_form_that": {"leaves a lasting rearrangement of the film": 5, "lies over another that a wider search found at its site": 1, "relaxes to another structure in HSE06": 1}, "mean": {"r²SCAN": 0.09}, "standard_deviation": {"r²SCAN": 0.07}, "least": {"r²SCAN": -0.04}, "most": {"r²SCAN": 0.19}}, "the change from the perfect film in the mean initial-state shift of the O within 4 Å of the defect at charge −1 (with two electrons trapped on metals), in eV": {"values": 18, "how_many_of_those_are_of_a_form_that": {"is shallow in r²SCAN, and may ionise in a larger cell": 17, "is of a sort that in HSE06 is almost never as stable as charge +1, except in Ga-rich films with no In": 18, "relaxes to another structure in HSE06": 2, "lies over another that a wider search found at its site": 8}, "mean": {"r²SCAN": -0.04}, "standard_deviation": {"r²SCAN": 0.08}, "least": {"r²SCAN": -0.17}, "most": {"r²SCAN": 0.1}}, "the change from the perfect film in the number of the cell's O with an initial-state shift of over +0.8 eV at charge +1": {"values": 21, "how_many_of_those_are_of_a_form_that": {"leaves a lasting rearrangement of the film": 5, "lies over another that a wider search found at its site": 1, "relaxes to another structure in HSE06": 1}, "mean": {"r²SCAN": 0.05}, "standard_deviation": {"r²SCAN": 0.38}, "least": {"r²SCAN": -1.0}, "most": {"r²SCAN": 1.0}}, "the change from the perfect film in the number of the cell's O with an initial-state shift of over +0.8 eV at charge −1 (with two electrons trapped on metals)": {"values": 18, "how_many_of_those_are_of_a_form_that": {"is shallow in r²SCAN, and may ionise in a larger cell": 17, "is of a sort that in HSE06 is almost never as stable as charge +1, except in Ga-rich films with no In": 18, "relaxes to another structure in HSE06": 2, "lies over another that a wider search found at its site": 8}, "mean": {"r²SCAN": 0.0}, "standard_deviation": {"r²SCAN": 0.34}, "least": {"r²SCAN": -1.0}, "most": {"r²SCAN": 1.0}}}